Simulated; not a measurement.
{"formula": "Sr2MgAg4Sn3", "space_group": "P-4m2", "property": "orbital make-up of the electronic states", "method": {"name": "r²SCAN, with Löwdin's projections of the states", "program": "our DFT code", "known_error": "In our tests on 61 crystals, our DFT code and VASP agreed within 0.05 eV on a centre and 1 point on a share nine times in ten, but another choice of orbitals often changes a share by 10 to 60% of itself, and typically moves a centre by 0.1 eV, or by 0.3 for an early metal's d and 0.7 for a metal's p."}, "notes": ["Our DFT code projects the states on free atoms' orbitals, made orthogonal by Löwdin's method, and our own script averages over energy, so counts and shares are approximate.", "A shell's centre is the mean energy of the middle 80% of its filled states, over all its element's atoms, and its marks are the means around their 10% and 90% points. Its count includes its share of the bonds, so a formally empty shell has one too.", "Energies are from the Fermi level, and states are counted down to −12 eV, or −17 for Sn 5s and Sn 5p. A shell may have gaps between its marks, so its centre is a mean and needn't be a level. Weight in a distant band can pull a mark far out, and the centre too.", "Densities of states are of both spins, and are converged to about 5%, except beside narrow peaks and in dips. Those at the Fermi level are averaged over about 0.1 eV, so beside a steep edge they take in its tail.", "The rest of the states lies in shells that aren't named, such as most elements' outer s, or in no orbital, as between the atoms. Most metals' empty p shells aren't projected on, so their neighbours' counts and shares take in part of that weight.", "The empty d shell of Sr is projected on for the shares, and not for the counts.", "The d shell of Sr is wide enough to take in part of the neighbours' states, so its weight at the Fermi level can be too high.", "These states are calculated without spin–orbit coupling, which would split Sn 5p."], "values": {"filled_shells": {"Ag 4d": {"electrons_per_atom": 9.8, "centre_eV": -5.16, "lower_mark_eV": -5.7, "upper_mark_eV": -4.3}, "Sn 5s": {"electrons_per_atom": 1.7, "centre_eV": -7.41, "lower_mark_eV": -8.7, "upper_mark_eV": -2.6}, "Sn 5p": {"electrons_per_atom": 3.6, "centre_eV": -2.24, "lower_mark_eV": -5.4, "upper_mark_eV": -0.4}}, "states_at_the_fermi_level_per_eV_per_atom": 0.44, "mean_states_per_eV_per_atom_in_ranges_from_the_fermi_level": {"−1.5 to 0 eV": 0.47, "−0.3 to 0 eV": 0.41, "0 to 0.3 eV": 0.43, "0 to 1.5 eV": 0.32}, "shares_at_the_fermi_level_percent": {"Sn 5p": 43, "Sr 4d": 27, "Ag 4d": 6, "Sn 5s": 2, "the rest": 21}, "states_at_the_fermi_level_per_eV_per_atom_of_its_element": {"Sr 4d": 0.6, "Ag 4d": 0.068, "Sn 5s": 0.032, "Sn 5p": 0.63}}, "structure": {"cell": {"a": 4.66, "c": 11.578}, "sites": [["Sr", "2g", 0, 0.5, 0.2616], ["Mg", "1a", 0, 0, 0], ["Ag", "1c", 0.5, 0.5, 0.5], ["Ag", "1d", 0, 0, 0.5], ["Ag", "2g", 0, 0.5, 0.8673], ["Sn", "1b", 0.5, 0.5, 0], ["Sn", "2g", 0, 0.5, 0.6336]], "relaxed_in": "r²SCAN", "starting_structure": "a calculated one from the Alexandria database"}, "ground_state": {"method": "r²SCAN", "program": "our DFT code", "energy_above_hull_meV_per_atom": 42, "magnetic_order": "none"}, "notes_on_the_results": {"notes": ["Within 1.5 eV of the Fermi level the density of states, per eV and atom and averaged over about 0.1 eV, is highest (0.55) at −0.90 eV. It stays above half of that from −2.28 to +1.23 eV, which reaches beyond those 1.5 eV. Within 1.5 eV of the Fermi level it is lowest (0.20) at +1.35 eV."]}, "run_times": {"this_property": ["Our DFT code, r²SCAN single point with density of states, 2 runs (10 atoms, 192 k-points, 1,176-point k-mesh for the density of states): 36 to 37 s each on 16 vCPUs (AMD EPYC).", "Of these, the runs added for the analysis of the shells (methods run: r²SCAN) used 9.9 vCPU-minutes.", "Of these, the runs added for the analysis of the Fermi level (methods run: r²SCAN) used 9.6 vCPU-minutes.", "A calculation may also rest on runs that weren't added for it."]}}